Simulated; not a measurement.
{"formula": "BiSnO2F", "space_group": "P2_1/m", "property": "Mössbauer parameters", "of": {"nucleus": "119Sn"}, "method": {"name": "r²SCAN", "program": "dft", "known_error": "In our tests its isomer shifts missed 27 measured ones by 0.12 mm/s on average, and its splittings were typically a quarter off, and too large for tin(II)."}, "notes": ["The parameters are for atoms at rest. Velocities are for the γ ray of 23.87 keV. The splitting has the sign of eQVzz, for the excited level's tabulated quadrupole moment Q of −132 mb (Stone, IAEA, INDC(NDS)-0833, 2021).", "The isomer shift is against CaSnO₃ or SnO₂, from the density at the nucleus by a straight line that is fitted to the measured shifts of 27 sites. How well it ranks similar crystals hasn't been tested.", "Spin–orbit coupling is left out, which can move the gradients at and beside Bi and Sn. In our tests it moved some heavy elements' by next to nothing, and Bi's in Bi₂Se₃ by over half.", "The remaining notes are on the crystal's structure and ground state.", "With spin–orbit coupling a gap in r²SCAN is usually too narrow, so it needn't be nearer the real one than the gap without."], "caution": "The crystal's structure or ground state is in some doubt; see the notes after the results.", "values": {"sites": {"Sn": {"isomer_shift_mm_per_s": 2.61, "quadrupole_splitting_mm_per_s": 1.79, "Vzz_1e21_V_per_m2": -21.6, "asymmetry": 0.04, "Vzz_axis": "at 53° to its shortest bond (to O)"}}}, "structure": {"cell": {"a": 5.821, "b": 3.78, "c": 10.124, "beta": 130.1}, "sites": [["Bi", "2e", 0.1598, 0.25, 0.3802], ["Sn", "2e", 0.6696, 0.25, 0.8677], ["O", "2e", 0.1197, 0.25, 0.1202], ["O", "2e", 0.6187, 0.25, 0.6297], ["F", "2e", 0.81, 0.25, 0.4586]], "relaxed_in": "r²SCAN", "starting_structure": "a calculated one from the Alexandria database"}, "ground_state": {"method": "r²SCAN", "program": "dft", "energy_above_hull_meV_per_atom": 152, "magnetic_order": "none"}, "notes_on_the_results": {"notes": ["By Löwdin's projections, Sn's valence shell holds 1.60 s and 1.59 p electrons, of which the p orbital along the axis of Vzz holds 0.76 electrons, and the two across it 0.41 each on average. These counts move charge from anions to cations, so they compare only between sites with like neighbours, and to about 0.03 electron. In our tests such counts followed large changes of a gradient, but not always those of about 10%. In a few test crystals an s electron was worth about +3.6 mm/s of shift, and a p electron −0.4.", "The remaining notes are on the crystal's structure and ground state.", "The crystal's relaxation moved far from the starting structure.", "Without spin–orbit coupling, a wide gap in r²SCAN of an oxide of Bi is typically within about 10% of the measured edge of absorption."]}, "run_times": {"this_property": ["r²SCAN single point with electric field gradients (10 atoms, 240 k-points): 17 s on 4 vCPUs (AMD EPYC).", "r²SCAN single point (10 atoms, 240 k-points): 16 s on 4 vCPUs (AMD EPYC).", "Together these used 2.2 vCPU-minutes."]}}